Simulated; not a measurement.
{"compound": "Sn(dmae)2", "formula": "C8H20N2O2Sn", "g_per_mol": 295.0, "ligands_with_charges_guessed_from_their_bond_lengths": {"dmae": "CN(C)CC[O-], bound by 1 N and 1 O"}, "crystal": "The start is a measured structure (at 110 K, Zemlyansky et al., 2003, doi:10.1021/om020719a; COD 4061840). As it's used here, it's in Aea2 and is made of molecules, with 2 C8H20N2O2Sn in a primitive cell.", "method": "Plane-wave PAW DFT in VASP 6.6.1, at 520 eV, without spin–orbit coupling. rev-vdW-DF2 relaxed the crystal, with its cell and in its starting symmetry unless a mode at Γ proved clearly unstable, and the free molecule. r²SCAN-D4, r²SCAN+rVV10 and, in all but the dearest crystals, PBE0-D4 are single points on those structures. The compound is taken to stay this crystal and to evaporate whole: melting, other crystal forms, the loss of a ligand and decomposition weren't calculated, so a value doesn't show that it can be sublimed. Each molecule is in a cube that keeps it over 9 Å from its images, with a dipole correction. The crystal's k-mesh is 2×2×2 for its energies, in a primitive cell of 7.1×7.1×11.8 Å. PBE0's exact exchange is cut off at 7 Å in both phases. No larger or smaller molecule was tried in the vapour. Every method shares rev-vdW-DF2's harmonic vibrations. The crystal has no thermal expansion or disorder, which overstates the entropy of sublimation and the pressure. The gas is ideal, with one conformer and any mirror image. Above its melting point the real pressure is the liquid's, which is lower. The vibrations come from finite differences, of 0.015 Å in the gas and 0.015 Å in the crystal, in a cell of 264 atoms at one k-point, with Phonopy and no dipole–dipole correction. Imaginary modes count as real, and none as under 8 cm⁻¹. By our own approximation, each group that can turn has a weak further spring, so that its entropy tends to a free rotor's and doesn't grow without limit.", "known_errors": ["In a check against measurements, rev-vdW-DF2 met our marks for enthalpies and temperatures, but missed our mark for changes between like compounds. They're mostly halides, carbonyls, cyclopentadienyls and β-diketonates, with no amide or alkoxide. Some vibrations, single points and gases' shapes were redone after its first scores.", "On 69 measured crystals the enthalpy's mean error was 13% in rev-vdW-DF2, 13% in r²SCAN-D4, 19% in r²SCAN+rVV10 and 11% in PBE0-D4, with biases of +8%, +3%, +17% and +3%. Part of that is the measurements', as two of one compound differ by 13% on average, in the 39 that have several. In rev-vdW-DF2 the change between 92 like pairs was off by 14 kJ/mol (81% of its mean size), with the right sign in 40 of the 53 changes of 10 kJ/mol or more.", "On 29, the kelvins at which a measured pressure is reached were off by 8%, 12%, 8% and 12%, in that order of methods, and the pressures by a mean 1.0, 1.6, 1.0 and 1.7 powers of ten. For the 16 metal-organics, hypothetical packings included, log10 of the calculated pressure over the measured one averaged +1.2, +1.9, +0.1 and +2.4, and 9 M(acac)3's entropies of sublimation were 12 to 20% too high, which r²SCAN+rVV10's high enthalpies offset.", "Hypothetical packings were off by 24% in 25 enthalpies and 15% in 6 temperatures, in rev-vdW-DF2. The worst temperature, ZrBr4's, was off by -44%.", "A second DFT program, our DFT code, repeated 44 early crystals' static energies on the same structures. It differed by a mean 1.5% in r²SCAN+rVV10, but was always lower in rev-vdW-DF2: by 4 to 7% for compounds with carbon, and by up to 18% for halides.", "In small crystals, 680 eV (six tested) or finer grids (five) moved the static energies by 0.6% at most. Another 3 Å on the least vacuum and the mesh's least repeat (eleven) moved them by up to 0.3%, or 2% in SbI3. A larger cell for the vibrations moved six crystals' entropies by up to 1.6%, and their lowest optical modes by up to 7%, but in 39 whose first cell had forces of over 0.04 eV/Å it moved the entropy by up to 6%, and in 17 of those a low mode by 10 to 58%. ", "For a random 30 early molecules of over 35 atoms, a longer search of the gas's shapes, from another seed, gained at most 0.6 kJ/mol (0.3% of the static energy). "], "spin": {"net_unpaired_electrons": "0", "about": "No other spin of the crystal's own molecule was calculated."}, "sublimation": [{"change": "Sn(dmae)2, crystal → Sn(dmae)2, gas", "static_energy_kJ_per_mol": {"rev-vdW-DF2": 97.1, "r²SCAN-D4": 90.7, "r²SCAN+rVV10": 102.2, "PBE0-D4": 87.6, "range": "14.6 kJ/mol, 15% of their mean size"}, "enthalpy_at_298_K_kJ_per_mol": {"rev-vdW-DF2": 92.5, "r²SCAN-D4": 86.1, "r²SCAN+rVV10": 97.5, "PBE0-D4": 83.0, "range": "14.5 kJ/mol, 16% of their mean size"}, "entropy_at_298_K_and_1_bar_J_per_mol_K": 193, "zero_point_change_kJ_per_mol": -2.1}], "vapour_pressure_over_the_crystal": {"°C": [25, 50, 100, 150], "log10_Pa": {"r²SCAN-D4": [0.0, 1.2, 3.0, 4.4], "r²SCAN+rVV10": [-2.0, -0.7, 1.4, 3.0], "PBE0-D4": [0.6, 1.7, 3.5, 4.8]}, "K_at_which_it_is_133_Pa_(1_Torr)": {"rev-vdW-DF2": 373, "r²SCAN-D4": 347, "r²SCAN+rVV10": 394, "PBE0-D4": 334, "range": "60 K, 17% of their mean size"}}, "parts_of_the_first_static_energy_kJ_per_mol": {"parting_the_rigid_molecules_in_rev-vdW-DF2": 99.9, "their_relaxing_in_the_gas_in_rev-vdW-DF2": -2.8, "the_D4_term_of_r²SCAN-D4": 53.7, "the_D4_term_of_PBE0-D4": 86.3}, "in_rev-vdW-DF2": {"mean_bonds_Å": {"measured": {"Sn–O": 2.056, "Sn–N": 2.458}, "relaxed_crystal": {"Sn–O": 2.111, "Sn–N": 2.497}, "gas": {"Sn–O": 2.093, "Sn–N": 2.528}}, "crystal": {"density_g_per_cm3": 1.646, "short_contacts_between_molecules_Å": {"O···H": 2.38, "C···H": 2.78, "H···H": 2.25}, "lowest_optical_modes_at_Γ_cm-1": "7 14 40 45 46 47 52 64 66 72 75 83", "space_group": "Aea2", "hall_symbol": "A 2 -2ab", "cell_Å_and_degrees": [11.755, 10.136, 9.988, 90.0, 90.0, 90.0], "fractional_sites": "Sn 0.0000 0.0000 0.7315; O 0.1226 0.0610 0.8730; N 0.0888 0.2895 0.3084; C 0.1953 0.9646 0.9274; C 0.0093 0.1793 0.3268; C 0.1784 0.7544 0.7115; C 0.1372 0.3302 0.4384; H 0.2752 0.9548 0.8680; H 0.2227 0.9947 0.0295; H 0.0523 0.0941 0.3743; H 0.9757 0.1481 0.2288; H 0.9382 0.2121 0.3900; H 0.2304 0.8420 0.6892; H 0.1384 0.7209 0.6176; H 0.2353 0.1765 0.2512; H 0.0651 0.3385 0.5086; H 0.1970 0.2537 0.4753"}, "gas": {"Sn(dmae)2": {"search": "The learned potential OrbMol-v2 relaxed 16 shaken starts, with any groups turned, and no other isomer tried. DFT relaxed the shape that it has in the crystal's start, and the potential's lowest. They ended within 0.3 kJ/mol.", "ligand_atoms_at_bonding_distance": "Sn has 2 N and 2 O", "dipole_D": 0.29, "symmetry_within_0.3_Å": {"symmetry_number": 2, "is_chiral": true}, "lowest_modes_cm-1": "41 63 69 92 126 138 152 153 174 215 217 235", "structure_Å": "Sn 0.510 0.015 -0.506; O -0.353 -1.565 0.562; O -0.610 1.537 0.394; N -1.732 -0.344 -1.617; N 1.593 0.340 1.755; C -1.610 -2.055 0.171; C -0.243 2.001 1.667; C -2.370 0.910 -2.033; C -1.559 -1.250 -2.757; C 2.040 -0.920 2.360; C 2.707 1.283 1.618; C -2.463 -0.979 -0.503; C 0.455 0.921 2.495; H -1.511 -2.937 -0.502; H -2.171 -2.413 1.060; H 0.404 2.905 1.600; H -1.147 2.317 2.230; H -3.397 0.731 -2.412; H -1.777 1.373 -2.836; H -2.395 1.595 -1.175; H -2.537 -1.552 -3.183; H -1.016 -2.153 -2.447; H -0.973 -0.744 -3.537; H 2.861 -1.342 1.761; H 1.203 -1.629 2.358; H 2.406 -0.760 3.395; H 3.506 0.817 1.025; H 3.117 1.568 2.608; H 2.376 2.193 1.099; H -2.674 -0.182 0.227; H -3.426 -1.405 -0.860; H -0.253 0.097 2.676; H 0.793 1.329 3.472"}}}, "run_times": ["r²SCAN single point on a molecule, to choose its spin, in VASP (33 atoms): 54 s on 16 vCPUs (AMD EPYC).", "rev-vdW-DF2 relaxation of a crystal and its cell in VASP (66 atoms): 190 s on 16 vCPUs (AMD EPYC).", "rev-vdW-DF2 force constants of a crystal by finite differences in VASP, 4 runs (264 atoms): 2,764 to 3,017 s each on 32 vCPUs (AMD EPYC, Intel Xeon).", "phonons and free energies from the force constants, in Phonopy (66 atoms): 5 s on 4 vCPUs (Intel Xeon).", "single points on a crystal, up to r²SCAN+rVV10, in VASP (66 atoms): 124 s on 16 vCPUs (Intel Xeon).", "single points on a crystal, up to PBE0, in VASP (66 atoms): 796 s on 16 vCPUs (AMD EPYC).", "rev-vdW-DF2 single point on a molecule in its crystal's shape, in VASP (33 atoms): 148 s on 16 vCPUs (AMD EPYC).", "a search of a molecule's shapes, with the learned potential OrbMol-v2 (33 atoms): 48 s on 8 vCPUs (AMD EPYC).", "rev-vdW-DF2 relaxation of a molecule in VASP, 2 runs (33 atoms): 370 to 431 s each on 16 vCPUs (AMD EPYC).", "rev-vdW-DF2 force constants of a molecule by finite differences in VASP, 2 runs (33 atoms): 1,593 to 2,032 s each on 16 vCPUs (AMD EPYC).", "single points on a molecule, up to r²SCAN+rVV10, in VASP (33 atoms): 384 s on 16 vCPUs (AMD EPYC).", "single points on a molecule, up to PBE0, in VASP (33 atoms): 364 s on 16 vCPUs (AMD EPYC)."]}